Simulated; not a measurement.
{"formula": "Ti2AlN", "space_group": "P6_3/mmc", "property": "phonon spectrum", "method": {"name": "harmonic phonons by finite displacements in r²SCAN", "program": "The DFT code for the forces and phonopy 4.13 for the interpolation, with our own scripts for the force constants and sums", "known_error": "In our tests on crystals that r²SCAN makes metals without moments, the entropy at 298 K was typically 2% from the measured one and at worst 13% too low (13 crystals), the highest optical frequency at Γ, without any longitudinal shift, typically 4% and at worst 14% (14), and the zone's boundary wasn't tested."}, "notes": ["The force constants are from frozen waves at 8 distinct wavevectors, on a superlattice that is at least 10 Å across.", "The electrons are smeared by 0.15 eV, which weakens any anomaly that comes from the Fermi surface.", "The sums over the modes are given whether or not the crystal survives to each temperature, and leave out anharmonicity, thermal expansion and the electrons' part.", "The k-points can move a metal's low modes far: in our tests a denser mesh raised one by half in one metal, and made a large imaginary one real in another.", "An instability that the Fermi surface causes between the calculated wavevectors could be missed, as could a weak one to a uniform strain.", "The Debye temperature is that of a Debye spectrum with the same mean frequency, and can lie far from the usual one, which rests on the sound waves.", "The dispersion's lines are in the reciprocal axes of the conventional cell, and run from Γ up to the wave that doubles the primitive cell. A point with * is interpolated, which is least sure for the lowest branches, and can make a real mode imaginary."], "structure": {"cell": {"a": 2.977, "c": 13.607}, "sites": [["Ti", "4f", "1/3", "2/3", 0.5857], ["Al", "2c", "1/3", "2/3", 0.25], ["N", "2a", 0, 0, 0]], "relaxed_in": "r²SCAN", "starting_structure": "a calculated one from the Materials Project"}, "values": {"has_imaginary_modes": false, "highest_frequency_cm-1": 618, "optical_frequencies_at_gamma_cm-1": [109, 109, 153, 153, 164, 194, 194, 229, 229, 234, 234, 256, 354, 367, 389, 534, 535, 599, 599, 600, 600], "frequencies_at_zone_boundary_cm-1": {"A": [67, 67, 67, 67, 101, 101, 178, 178, 178, 178, 232, 232, 232, 232, 306, 306, 386, 386, 533, 533, 599, 599, 599, 599], "M": [175, 178, 231, 232, 253, 264, 272, 276, 277, 280, 303, 306, 308, 330, 337, 348, 368, 388, 524, 526, 610, 611, 618, 618], "L": [177, 177, 231, 231, 265, 265, 267, 267, 280, 280, 300, 300, 331, 331, 334, 334, 381, 381, 525, 525, 610, 610, 618, 618]}, "dispersion_cm-1": {"(ζ, 0, 0)": {"ζ = 0": [0, 0, 0, 109, 109, 153, 153, 164, 194, 194, 229, 229, 234, 234, 256, 354, 367, 389, 534, 535, 599, 599, 600, 600], "ζ = 1/8*": [84, 87, 129, 137, 137, 150, 161, 200, 203, 214, 237, 239, 244, 252, 276, 354, 362, 385, 536, 537, 592, 593, 599, 600], "ζ = 1/4*": [147, 156, 168, 173, 193, 211, 220, 220, 247, 256, 260, 263, 264, 288, 314, 354, 359, 374, 536, 538, 590, 590, 602, 602], "ζ = 3/8*": [171, 178, 200, 231, 242, 243, 252, 254, 275, 279, 280, 293, 299, 321, 334, 351, 364, 377, 530, 531, 607, 607, 607, 608], "ζ = 1/2": [175, 178, 231, 232, 253, 264, 272, 276, 277, 280, 303, 306, 308, 330, 337, 348, 368, 388, 524, 526, 610, 611, 618, 618]}, "(ζ, ζ, 0)": {"ζ = 0": [0, 0, 0, 109, 109, 153, 153, 164, 194, 194, 229, 229, 234, 234, 256, 354, 367, 389, 534, 535, 599, 599, 600, 600], "ζ = 1/6": [154, 182, 186, 189, 218, 219, 225, 232, 256, 264, 267, 275, 282, 293, 326, 354, 359, 367, 537, 539, 591, 591, 605, 605], "ζ = 1/4*": [179, 200, 234, 246, 248, 257, 262, 271, 272, 287, 299, 311, 314, 322, 342, 356, 360, 361, 538, 539, 607, 610, 611, 611], "ζ = 1/3": [196, 196, 253, 258, 259, 259, 286, 286, 289, 289, 302, 302, 329, 329, 356, 356, 356, 357, 541, 544, 612, 612, 615, 615], "ζ = 1/2": [175, 178, 231, 232, 253, 264, 272, 276, 277, 280, 303, 306, 308, 330, 337, 348, 368, 388, 524, 526, 610, 611, 618, 618]}, "(0, 0, ζ)": {"ζ = 0": [0, 0, 0, 109, 109, 153, 153, 164, 194, 194, 229, 229, 234, 234, 256, 354, 367, 389, 534, 535, 599, 599, 600, 600], "ζ = 1/8*": [17, 17, 26, 105, 105, 156, 156, 158, 192, 192, 229, 229, 234, 234, 261, 347, 372, 389, 534, 535, 599, 599, 600, 600], "ζ = 1/4*": [34, 34, 52, 95, 95, 143, 162, 162, 189, 189, 230, 230, 234, 234, 274, 335, 378, 389, 533, 534, 599, 599, 599, 599], "ζ = 3/8*": [51, 51, 77, 82, 82, 123, 170, 170, 184, 184, 231, 231, 233, 233, 290, 321, 383, 388, 533, 533, 599, 599, 599, 599], "ζ = 1/2": [67, 67, 67, 67, 101, 101, 178, 178, 178, 178, 232, 232, 232, 232, 306, 306, 386, 386, 533, 533, 599, 599, 599, 599]}}, "density_of_states": {"bin_width_cm-1": 40, "percent_of_modes": [0, 0, 1, 3, 10, 10, 20, 13, 10, 8, 0, 0, 0, 8, 4, 12]}, "mean_frequency_cm-1": 344, "mean_frequency_by_element_cm-1": {"Ti": 285, "Al": 254, "N": 554}, "debye_temperature_of_the_mean_frequency_K": 661, "widest_gap_cm-1": 135, "branch_groups": [{"branches": 18, "range_cm-1": [0, 389], "kinetic_energy_percent": {"Ti": 64, "Al": 33}}, {"branches": 2, "range_cm-1": [524, 544], "kinetic_energy_percent": {"N": 88, "Ti": 12}}, {"branches": 4, "range_cm-1": [587, 618], "kinetic_energy_percent": {"N": 94}}], "zero_point_energy_meV_per_atom": 64.1, "vibrational_free_energy_meV_per_atom": {"50 K": 64, "100 K": 63, "200 K": 56, "298 K": 42, "600 K": -39, "1000 K": -203}, "vibrational_entropy_J_per_K_mol_atoms": {"50 K": 0.3, "100 K": 2.8, "200 K": 10.6, "298 K": 17.6, "600 K": 32.9, "1000 K": 45.1}, "isochoric_heat_capacity_J_per_K_mol_atoms": {"50 K": 1.2, "100 K": 6.8, "200 K": 15.6, "298 K": 19.6, "600 K": 23.4, "1000 K": 24.4}, "isochoric_specific_heat_at_298_K_J_per_g_K": 0.574, "mean_on_site_force_constant_N_per_m": {"Ti": 250, "Al": 110, "N": 262}, "rms_displacement_along_one_axis_at_298_K_Å": {"Ti": 0.055, "Al": 0.077, "N": 0.06}, "rms_displacement_along_one_axis_at_0_K_Å": {"Ti": 0.037, "Al": 0.052, "N": 0.049}, "rms_displacement_by_axis_at_298_K_Å": {"Ti": {"c": 0.055, "perpendicular to c": 0.054}, "Al": {"c": 0.061, "perpendicular to c": 0.084}, "N": {"c": 0.065, "perpendicular to c": 0.057}}}, "measured": ["Measured: Debye temperature 730 K (polycrystal, from elastic constants, ultrasonic pulse echo).", "Measured: Debye temperature 692 K (211 MAX phase, calorimetric)."], "ground_state": {"method": "r²SCAN", "program": "dft", "energy_above_hull_meV_per_atom": 0, "magnetic_order": "none"}, "notes_on_the_results": {"notes": ["The zone's boundary is listed only where a wave doubles the cell. The softest mode there has 73% of its kinetic energy on Ti, 17% on Al and 10% on N, and moves the atoms mostly perpendicular to c."]}, "run_times": {"this_property": ["r²SCAN single point (8 atoms, 1,200 k-points): 12 s on 4 vCPUs (Intel Xeon).", "r²SCAN single point, 30 runs: from 20 s (8 atoms, 1,200 k-points) to 5.2 min (48 atoms, 200 k-points) on 16 vCPUs, summing to 60 min.", "phonopy, phonon spectrum and thermal properties from given force constants (8 atoms): 2 s on 4 vCPUs (Intel Xeon).", "phonopy, phonon density of states from given force constants (8 atoms): 2 s on 4 vCPUs (Intel Xeon).", "phonopy, phonon dispersion from given force constants (8 atoms): 2 s on 4 vCPUs (Intel Xeon).", "Together these used 16 vCPU-hours."]}}